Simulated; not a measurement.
{"formula": "NiAlCrO4", "space_group": "P4_122", "property": "lattice thermal conductivity", "of": {"temperature_K": 300}, "method": {"name": "the phonons' Boltzmann equation with three-phonon, four-phonon and isotope scattering but none by spins, and wave-like tunnelling between branches, on forces from r²SCAN+U", "program": "The DFT code, phono3py 4.13 and FourPhonon 1.3, with our own scripts for the force constants", "known_error": "In our test of r²SCAN near 300 K on 44 crystals that are bonded in three dimensions, it lay typically 13% above single crystals' measured values and 50% above polycrystals', and one in ten was off by a factor of 2. None of those was a metal or a magnet, or held hydrogen."}, "notes": ["The conductivity is a mean over directions, for the perfect lattice as it is at 0 K, whether or not that survives to this temperature.", "The force constants were fitted to the forces in 26 randomly displaced supercells, with Born charges found by perturbation theory with PBEsol+U, on the crystal as relaxed in that, with a U of 2.8 eV on Cr and 6.2 eV on Ni.", "The strongest bonds set the cubic forces' share, which says little of a loosely held atom.", "The carriers' medians are weighted by the heat that each mode carries, and that of the free path needn't be the product of the other two. These medians follow whichever modes still carry the heat, so more scattering can raise them.", "Branches are counted from the lowest at each wavevector.", "The phonons' mesh has 245 wavevectors, and a listed mode's share of the heat is that of all its equivalent wavevectors together. The modes nearest Γ also stand for the longer waves that the mesh misses, so their shares, and those of the lowest frequencies, depend on the mesh.", "Tunnelling between branches is in the conductivity, and is left out of the shares of the heat and of the medians.", "The crystal is taken as perfectly ordered, and any mixing of its elements on one kind of site, as in a solid solution, would usually lower the conductivity, and greatly if their masses differ widely.", "An element's sites are numbered in the order in which the structure lists them.", "The heat capacity and the diffusivity too are the vibrations' alone.", "Wavevectors q are in the reciprocal axes of the conventional cell.", "The remaining notes are on the crystal's structure and ground state.", "In our tests on oxides, the gap in r²SCAN with a U missed measured ones by 0.5 eV on average, and was about as often too wide as too narrow.", "r²SCAN+U can choose the wrong magnetic order, or give one to a crystal that really has none."], "caution": "The crystal's structure or ground state is in some doubt; see the notes after the results.", "structure": {"cell": {"a": 5.78, "c": 8.155}, "sites": [["Ni", "4a", 0, 0.2463, 0], ["Al", "4c", 0.2511, 0.2511, 0.375], ["Cr", "4b", 0.5, 0.2475, 0], ["O", "8d", 0.0047, 0.2588, 0.7469], ["O", "8d", 0.258, 0.4971, 0.9945]], "relaxed_in": "r²SCAN+U (U = 2.4 eV on Ni and 1 eV on Cr)", "starting_structure": "a calculated one from the Open Quantum Materials Database"}, "values": {"conductivity_W_per_m_K": 44, "conductivity_by_axis_W_per_m_K": {"a": 44, "b": 44, "c": 44}, "isotopically_pure_conductivity_W_per_m_K": 45, "conductivity_in_100_nm_grains_W_per_m_K": 15, "frequency_below_which_heat_is_carried_in_100_nm_grains_cm-1": {"50%": 123, "90%": 278}, "percent_of_heat_by_the_lowest_three_branches_in_100_nm_grains": 63, "lattice_thermal_diffusivity_mm2_per_s": 15, "isochoric_heat_capacity_MJ_per_m3_K": 2.99, "heat_carriers": {"median_free_path_nm": 270, "median_speed_km_per_s": 4.5, "median_lifetime_ps": 45, "percent_of_heat_capacity_that_carries_half_the_heat": 0.56}, "frequency_below_which_heat_is_carried_cm-1": {"50%": 85, "90%": 152}, "percent_of_heat_by_frequency_cm-1": {"0 to 50": 15, "50 to 75": 26, "75 to 100": 22, "100 to 125": 15, "125 to 150": 9, "150 to 175": 5, "175 to 200": 1, "200 to 225": 1, "225 to 250": 1, "over 250": 4}, "percent_of_heat_by_branch": {"1": 25, "2": 37, "3": 22, "4": 6, "5": 3, "6": 0, "7 to 84": 7}, "modes_that_carry_the_most_heat": [{"branch": 3, "at": "q = (1/7, 0, 0)", "equivalent_wavevectors": 4, "frequency_cm-1": 71, "speed_km_per_s": 8.4, "lifetime_ps": 88, "percent_of_heat": 6.5}, {"branch": 2, "at": "q = (1/7, 0, 0)", "equivalent_wavevectors": 4, "frequency_cm-1": 40, "speed_km_per_s": 4.7, "lifetime_ps": 260, "percent_of_heat": 6.0}, {"branch": 3, "at": "q = (1/7, 0, 1/5)", "equivalent_wavevectors": 8, "frequency_cm-1": 99, "speed_km_per_s": 8.2, "lifetime_ps": 45, "percent_of_heat": 5.3}, {"branch": 2, "at": "q = (1/7, 1/7, 1/5)", "equivalent_wavevectors": 8, "frequency_cm-1": 68, "speed_km_per_s": 4.7, "lifetime_ps": 120, "percent_of_heat": 4.0}, {"branch": 2, "at": "q = (0, 0, 1/5)", "equivalent_wavevectors": 2, "frequency_cm-1": 39, "speed_km_per_s": 4.7, "lifetime_ps": 300, "percent_of_heat": 3.4}, {"branch": 1, "at": "q = (0, 0, 1/5)", "equivalent_wavevectors": 2, "frequency_cm-1": 38, "speed_km_per_s": 4.6, "lifetime_ps": 300, "percent_of_heat": 3.3}, {"branch": 2, "at": "q = (1/7, 1/7, 0)", "equivalent_wavevectors": 4, "frequency_cm-1": 56, "speed_km_per_s": 4.6, "lifetime_ps": 170, "percent_of_heat": 3.2}, {"branch": 2, "at": "q = (1/7, 0, 1/5)", "equivalent_wavevectors": 8, "frequency_cm-1": 52, "speed_km_per_s": 4.4, "lifetime_ps": 90, "percent_of_heat": 3.1}], "heat_capacity_weighted_anharmonic_linewidth_percent_of_frequency": 0.52, "cubic_forces_at_classical_thermal_displacements_percent_of_harmonic": 14, "four_phonon_percent_of_heat_carrying_phonons_scattering": 2, "tunnelling_percent_of_conductivity": 1}, "ground_state": {"method": "r²SCAN+U", "program": "dft", "energy_above_hull_meV_per_atom": 0, "magnetic_order": "antiferromagnetic"}, "notes_on_the_results": {"notes": ["The forces are those of the antiferromagnetic state that was calculated, at 0 K. Its spins then have less symmetry than the crystal, so the fit averages the force constants over their domains, and misses the harmonic forces by 1.4%. Heat that the spins carry is left out, and so is their scattering of phonons. That scattering would lower the lattice's part, above all where the spins are disordered. In our test at 300 K, MnF₂, MnO and MnTe, and NiO and Fe₂O₃ with a U, came out at 0.7 to 1.4 times their measured conductivities, but Cr₂O₃ at 3.4 times.", "The conductivity would be 2% higher without four-phonon scattering, and unchanged in the relaxation-time approximation.", "Our own correction for the longest sound waves, which phono3py's mesh samples poorly, gives 19% of the conductivity.", "The grains' walls are taken to scatter every phonon. The conductivity in grains includes 0.52 W/(m K) of tunnelling, which was calculated again with the walls' scattering added to the modes' widths.", "By the fitted force constants, the lowest optical mode at Γ is 161 cm⁻¹, moving the atoms mostly perpendicular to c, with 67% of its kinetic energy on Ni, 17% on O and 11% on Al; and the lowest mode of the waves that double the cell, at Z, is 93 cm⁻¹, moving the atoms mostly perpendicular to c, with 34% of its kinetic energy on Ni, 29% on O (15% on O1 and 15% on O2), 25% on Cr and 12% on Al. A mode can be low because its atoms are heavy, so these shares needn't show which atom is held most loosely.", "A separate calculation of its harmonic spectrum, by frozen waves, found no imaginary mode at its own wavevectors.", "The remaining notes are on the crystal's structure and ground state.", "In rougher runs, whose k-points may differ, another magnetic order lies only 1.7 meV per Ni or Cr atom above the one that is given, and has a gap in r²SCAN+U that is about 0.3 eV narrower."]}, "run_times": {"this_property": ["Drawing of randomly displaced supercells: 6 s on 4 vCPUs (AMD EPYC).", "r²SCAN+U single point, 30 runs (spin-polarised): from 67 s (224 atoms, 2 k-points) to 3.3 min (280 atoms, 4 k-points) on 16 vCPUs (AMD EPYC), summing to 63 min.", "PBEsol+U single point, 2 runs (56 atoms, spin-polarised): 16 s (3×3×3 k-mesh) and 45 s (96 k-points) on 16 vCPUs (AMD EPYC).", "PBEsol+U relaxation (56 atoms, 3×3×3 k-mesh, spin-polarised, 4 steps): 20 s on 16 vCPUs (AMD EPYC).", "PBEsol+U single point with band energies, 2 runs (56 atoms, 96 k-points, spin-polarised): 65 s (bands at 32 k-points) and 87 s (bands at 18 k-points) on 16 vCPUs (AMD EPYC).", "PBEsol+U DFPT permittivity and Born charges with their ground state (56 atoms, 3×3×3 k-mesh, further k-points of its own for the field's response, spin-polarised): 1.9 min on 16 vCPUs (AMD EPYC).", "phono3py and FourPhonon, phonon Boltzmann transport with three-phonon scattering and randomly sampled four-phonon processes, after a fit of force constants to given forces (28 atoms, 245 three-phonon q-points): 5.5 min on 16 vCPUs (Intel Xeon).", "Together these used 20 vCPU-hours."]}}